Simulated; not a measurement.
{"formula": "BaAg2In3", "space_group": "Cmcm", "property": "relaxed structure and formation energy", "method": {"name": "r²SCAN", "program": "dft", "known_error": "On alloys and other crystals with few anions or none in our tests, it missed measured formation enthalpies by 0.05 eV per atom and volumes by 1.5% on average. Its competing phases and elements may have used any of our builds. Put on one zero, their energies agreed within 0.13 meV per atom in nine of ten, but about one magnetic run in fifty ended in another state."}, "notes": ["A learned potential took the relaxation's first steps, and DFT finished it. No distortion of lower symmetry was looked for, except any that an order of spins or orbitals brings, so the crystal may be unstable against one.", "The hull is built from a list of measured and predicted phases of these elements, in the same method. Most of those were relaxed by a learned potential and then loosely by DFT, which in a few left the potential's cell as it was.", "In our tests the cohesive energies of 22 transition metals missed by 0.4 eV per atom on average, and a compound carries its elements' errors in proportion.", "The states at the Fermi level are averaged over about 0.1 eV.", "A label such as In1 counts that element's sites, in the structure's order.", "The formation energy is relative to bcc Ba, fcc Ag and tetragonal In."], "structure": {"cell": {"a": 11.668, "b": 9.395, "c": 5.732}, "sites": [["Ba", "4c", 0, 0.1709, 0.25], ["Ag", "8e", 0.2829, 0, 0], ["In", "4c", 0, 0.5659, 0.25], ["In", "8g", 0.1884, 0.7734, 0.25]], "relaxed_in": "r²SCAN", "before_relaxation": {"source": "a calculated one from the Alexandria database", "space_group": "Cmcm", "cell": {"a": 11.616, "b": 9.5, "c": 5.851}, "sites": [["Ba", "4c", 0, 0.1714, 0.25], ["Ag", "8e", 0.2797, 0, 0], ["In", "4c", 0, 0.5595, 0.25], ["In", "8g", 0.1856, 0.7736, 0.25]]}}, "values": {"formation_energy_eV_per_atom": -0.351, "energy_above_hull_meV_per_atom": 40, "cohesive_energy_eV_per_atom": 2.85, "band_gap_eV": 0.0, "states_at_fermi_level_per_eV_per_atom": 0.26, "unenhanced_sommerfeld_coefficient_mJ_per_K2_per_mol_of_atoms": 0.62, "density_g_per_cm3": 7.37, "volume_Å3_per_atom": 26.18, "magnetic_order": "none", "dimensions_of_bonding": 3, "is_polar": false, "nearest_neighbours_Å": {"Ag–In": 2.79, "In–In": 2.94, "Ba–In": 3.65}, "neighbours": {"Ba": "11 In (9 at 3.65 to 3.79 and 2 at 4.33 Å), 8 Ag (4 at 3.94 and 4 at 4.25 Å) and 2 Ba at 4.30 Å", "Ag": "6 In (2 at 2.79, 2 at 2.96 and 2 at 2.98 Å), 2 Ag at 2.87 Å and 2 Ba at 3.94 Å", "In1": "4 In (2 at 2.94 and 2 at 3.12 Å), 4 Ag at 2.98 Å and 3 Ba (1 at 3.71 and 2 at 3.79 Å)", "In2": "4 Ag (2 at 2.79 and 2 at 2.96 Å), 3 In (1 at 2.94 and 2 at 3.24 Å) and 4 Ba (2 at 3.65, 1 at 3.76 and 1 at 4.33 Å)"}, "lowest_mixture_of_other_formulas": [{"formula": "BaAgIn3", "space_group": "I4mm", "share_of_atoms": 0.833, "formation_energy_eV_per_atom": -0.47, "structure_is_from": "OQMD"}, {"formula": "Ag", "share_of_atoms": 0.167}], "energy_above_that_mixture_meV_per_atom": 40}, "notes_on_the_results": {"notes": ["Another structure of this formula, one from Alexandria in space group C2/m, lies 1 meV per atom above the crystal, which counts as a tie, and has nearly the same volume.", "No lower state came from starting with parallel spins.", "Its electrons could fill whole bands, but these overlap the next by at least 0.84 eV."]}, "run_times": {"relaxation_and_ground_state": ["The learned potential PET-MAD, first guess at the structure, which DFT may not use (12 atoms): 14 s on 4 vCPUs (Intel Xeon).", "r²SCAN single point, 4 runs (12 atoms): from 11 s (32 k-points, spin-polarised) to 18 s (96 k-points, spin-polarised, light settings) on 4 vCPUs, summing to 55 s.", "r²SCAN single point (12 atoms, 288 k-points): 11 s on 16 vCPUs (Intel Xeon).", "r²SCAN relaxation (12 atoms, 120 k-points, 5 steps): 15 s on 16 vCPUs (AMD EPYC).", "r²SCAN single point with band energies (12 atoms, 180 k-points, bands at 150 k-points): 17 s on 16 vCPUs (Intel Xeon).", "Together these used 16 vCPU-minutes."]}}